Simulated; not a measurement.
{"formula": "Ga7AlP8", "space_group": "F-43m", "property": "point defect", "of": {"defect": "C on P's site", "site": ["P", "16e", 0.375, 0.375, 0.375]}, "method": {"name": "r²SCAN supercell at one k-point, searched from several starting structures in PBEsol, corrected for its size, and set against HSE06's band edges", "program": "VASP 6.6.1, with our DFT code for the band edges and the permittivity, and pydefect 0.10.1 for the correction", "known_error": "Twenty-four acceptors' levels were 0.26 eV from measured ones on average, and mostly too deep; formation energies were 0.5 eV off for Schottky and Frenkel pairs, nearly all in halides, and a like calculation of neutral oxygen vacancies was 0.8 eV off."}, "notes": ["Only the nearest neighbours are listed, so longer bonds may be left out.", "The remaining notes are on the crystal's structure and ground state.", "The gap in r²SCAN is typically 20 to 30% too narrow, by our tests."], "caution": "Some of these results are doubtful; see the notes after them.", "values": {"host_band_gap_eV": 2.27, "stable_charges": [0, -1], "transition_levels": [{"charges": "0/-1", "above_valence_band_eV": 0.07, "below_conduction_band_eV": 2.2, "kind": "shallow acceptor"}], "formation_energy_with_fermi_level_at_valence_band_top_eV": {"0": 2.22, "-1": 2.29}, "formation_energy_with_fermi_level_in_mid_gap_eV": 1.15, "growth_for_these_energies": {"favours_the_defect": "most", "chemical_potentials_from_elements_at_0_K_eV": {"C": 0.0, "P": -1.05}, "in_equilibrium_with": ["elemental C", "elemental Ga", "solid AlP from the Materials Project"]}}, "structure": {"cell": {"a": 10.912}, "sites": [["Ga", "4a", 0, 0, 0], ["Ga", "24g", 0.0001, 0.25, 0.25], ["Al", "4b", 0.5, 0.5, 0.5], ["P", "16e", 0.375, 0.375, 0.375], ["P", "16e", 0.875, 0.875, 0.875]], "relaxed_in": "r²SCAN", "starting_structure": "an ordered model of a disordered alloy, made by putting other elements into a structure from the Materials Project or the Crystallography Open Database and relaxing it with the learned potential PET-OMat"}, "ground_state": {"method": "r²SCAN", "program": "our DFT code", "energy_above_hull_meV_per_atom": 2, "magnetic_order": "none"}, "notes_on_the_results": {"notes": ["Charges from +1 to −1 were calculated, in a supercell of 64 atoms whose images lie 10.9 Å apart. There, at one mean-value k-point, away from Γ, VASP relaxed nine defect structures with PBEsol, and then, with r²SCAN, the best at each charge that the defect held. A relaxation stops, often at its first step in the second functional, once it is predicted to gain under 4 meV more in the first or 8 meV in the second, and that gain is counted. One that runs out of steps may have up to 50 meV left. The size correction (after Kumagai and Oba) uses a static permittivity of 11.2. Of two sites it is on the one that is lowest at a charge of −1, by 0.16 eV in PBEsol. Its other charges were started only there, and on another site its levels may differ.", "Aligned by the mean electrostatic potential, HSE06's valence-band top lies 0.26 eV below r²SCAN's, and its conduction-band bottom 0.14 eV above r²SCAN's, whose gap is 1.87 eV with the supercell's settings. Unless it is said below, a deep level stays put while those edges move, so its depth changes by that edge's shift.", "The level (0/−1) is shallow: no deeper state of its hole was found by a search that began in PBEsol, and a hydrogen-like model with a calculated band mass of 0.61 free-electron masses binds it by roughly 0.066 eV.", "At a charge of −1, it has 1 Al at 2.01 Å and 3 Ga at 2.04 Å, where P had 3 Ga at 2.36 Å and 1 Al at 2.36 Å.", "These energies put the crystal 2 meV per atom above its competing phases of other formulas, which is within the functional's error, so it is taken as level with them, which narrows the chemical potentials' range or fixes them.", "With the Fermi level at the valence-band top, the formation energy is 3.61 eV at a charge of +1. By these runs that charge is never stable, and in a larger cell the defect may not keep it."]}, "run_times": {"this_property": ["Our DFT code, r²SCAN single point (16 atoms, 3×3×3 k-mesh): 6 s on 4 vCPUs (AMD EPYC).", "Our DFT code, HSE06 single point with band energies (16 atoms, 3×3×3 k-mesh, bands at 2 k-points): 29 s on 16 vCPUs (AMD EPYC).", "Our DFT code, r²SCAN single point with band energies (16 atoms, 4×4×4 k-mesh, bands at 4 k-points): 12 s on 4 vCPUs (AMD EPYC).", "Our DFT code, r²SCAN DFPT Γ-point phonons, permittivity and Born charges with their ground state (16 atoms, 4×4×4 k-mesh, 4×4×4 k-mesh for the density and further k-points of its own for the field's response): 49 s on 16 vCPUs (AMD EPYC).", "pydefect, finite-size charge corrections, 8 runs: 2 to 3 s each on 4 vCPUs, summing to 17 s.", "Its runs, timed or not, include those on the perfect crystal, and any on an element, but not those behind its hull of competing phases."]}}